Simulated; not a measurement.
{"formula": "CaHfSi2O7", "space_group": "C2", "property": "Raman spectrum", "method": {"name": "harmonic modes at Γ, from force constants, Born charges and Raman tensors by perturbation theory in r²SCAN, with Placzek's formula for a powder's areas at 532 nm and 300 K, off resonance", "program": "The DFT code, with our own scripts for the modes, their symmetries and their areas", "known_error": "In our tests on 40 insulators, half of 110 measured Raman lines were met within 1.4%, and nine in ten within 7%; the line of largest area was the one that is measured strongest in 8 of 10 crystals (whose spectra we took from memory), and no efficiency was set against a measured one."}, "notes": ["Strongest means of largest area. Widths aren't calculated, and a narrow line may stand taller.", "Only a few kinds of bond are examined in naming a mode's motion, so it may also stretch others.", "Stability away from Γ wasn't calculated.", "The values leave out spin–orbit coupling.", "The remaining notes are on the crystal's structure and ground state.", "The gap in r²SCAN is typically 20 to 30% too narrow, by our tests."], "caution": "Some of these results are doubtful; see the notes after them.", "structure": {"cell": {"a": 6.847, "b": 8.626, "c": 4.679, "beta": 101.55}, "sites": [["Ca", "2a", 0, 0, 0], ["Hf", "2a", 0, 0.6081, 0], ["Si", "4c", 0.2127, 0.2841, 0.4188], ["O", "2b", 0, 0.2288, 0.5], ["O", "4c", 0.1249, 0.7915, 0.2793], ["O", "4c", 0.1874, 0.4464, 0.2377], ["O", "4c", 0.2336, 0.6452, 0.7883]], "relaxed_in": "r²SCAN", "starting_structure": "a calculated one from the Open Quantum Materials Database"}, "values": {"lines_allowed_by_symmetry": 30, "strongest_line_cm-1": 439, "strongest_line_percent_of_area": 11, "strongest_line_efficiency_1e-9_per_cm_per_sr": 12, "total_efficiency_1e-9_per_cm_per_sr": 100, "lines": [{"frequency_cm-1": 74, "symmetry": "B", "area_percent_of_strongest": 23, "kinetic_energy_and_motion": "Ca 80%"}, {"frequency_cm-1": 145, "symmetry": "B", "area_percent_of_strongest": 9, "kinetic_energy_and_motion": "O 59%, Hf 19%"}, {"frequency_cm-1": 153, "symmetry": "A", "area_percent_of_strongest": 45, "kinetic_energy_and_motion": "O 82%; bends Si₂O₇ groups"}, {"frequency_cm-1": 183, "symmetry": "A", "area_percent_of_strongest": 59, "kinetic_energy_and_motion": "O 49%, Ca 31%"}, {"frequency_cm-1": 199, "symmetry": "B", "area_percent_of_strongest": 16, "kinetic_energy_and_motion": "O 70%"}, {"frequency_cm-1": 210, "symmetry": "B", "area_percent_of_strongest": 7, "kinetic_energy_and_motion": "O 70%, Ca 20%"}, {"frequency_cm-1": 216, "symmetry": "A", "area_percent_of_strongest": 16, "kinetic_energy_and_motion": "O 70%, Hf 26%"}, {"frequency_cm-1": 229, "symmetry": "B", "area_percent_of_strongest": 13, "kinetic_energy_and_motion": "O 43%, Hf 40%"}, {"frequency_cm-1": 274, "symmetry": "B", "area_percent_of_strongest": 4, "kinetic_energy_and_motion": "O 60%, Ca 22%"}, {"frequency_cm-1": 305, "symmetry": "A", "area_percent_of_strongest": 15, "kinetic_energy_and_motion": "O 60%, Ca 34%"}, {"frequency_cm-1": 340, "symmetry": "A", "area_percent_of_strongest": 17, "kinetic_energy_and_motion": "O 72%; bends Si₂O₇ groups"}, {"frequency_cm-1": 364, "symmetry": "B", "area_percent_of_strongest": 17, "kinetic_energy_and_motion": "O 89%; bends Si₂O₇ groups"}, {"frequency_cm-1": 371, "symmetry": "A", "area_percent_of_strongest": 14, "kinetic_energy_and_motion": "O 86%; bends Si₂O₇ groups"}, {"frequency_cm-1": 380, "symmetry": "B", "area_percent_of_strongest": 50, "kinetic_energy_and_motion": "O 67%, Ca 20%"}, {"frequency_cm-1": 407, "symmetry": "B", "area_percent_of_strongest": 38, "kinetic_energy_and_motion": "O 70%, Si 28%; bends Si₂O₇ groups"}, {"frequency_cm-1": 439, "symmetry": "A", "area_percent_of_strongest": 100, "kinetic_energy_and_motion": "O 92%; bends Si₂O₇ groups"}, {"frequency_cm-1": 460, "symmetry": "B", "area_percent_of_strongest": 21, "kinetic_energy_and_motion": "O 74%, Si 18%; bends Si₂O₇ groups"}, {"frequency_cm-1": 488, "symmetry": "A", "area_percent_of_strongest": 16, "kinetic_energy_and_motion": "O 62%, Si 36%; bends Si₂O₇ groups"}, {"frequency_cm-1": 499, "symmetry": "B", "area_percent_of_strongest": 18, "kinetic_energy_and_motion": "O 66%, Si 30%; bends Si₂O₇ groups"}, {"frequency_cm-1": 533, "symmetry": "A", "area_percent_of_strongest": 15, "kinetic_energy_and_motion": "O 57%, Si 42%; bends Si₂O₇ groups"}, {"frequency_cm-1": 553, "symmetry": "A", "area_percent_of_strongest": 95, "kinetic_energy_and_motion": "O 94%; bends Si₂O₇ groups"}, {"frequency_cm-1": 575, "symmetry": "B", "area_percent_of_strongest": 15, "kinetic_energy_and_motion": "O 72%, Si 25%; bends Si₂O₇ groups"}, {"frequency_cm-1": 677, "symmetry": "A", "area_percent_of_strongest": 27, "kinetic_energy_and_motion": "Si 60%, O 39%; stretches Si–O symmetrically"}, {"frequency_cm-1": 868, "symmetry": "B", "area_percent_of_strongest": 13, "kinetic_energy_and_motion": "O 85%, Si 15%; stretches Si–O"}, {"frequency_cm-1": 898, "symmetry": "A", "area_percent_of_strongest": 45, "kinetic_energy_and_motion": "O 63%, Si 37%; stretches Si–O antisymmetrically"}, {"frequency_cm-1": 921, "symmetry": "B", "area_percent_of_strongest": 81, "kinetic_energy_and_motion": "O 64%, Si 36%; stretches Si–O antisymmetrically"}, {"frequency_cm-1": 926, "symmetry": "B", "area_percent_of_strongest": 22, "kinetic_energy_and_motion": "O 59%, Si 41%; stretches Si–O antisymmetrically"}, {"frequency_cm-1": 946, "symmetry": "A", "area_percent_of_strongest": 33, "kinetic_energy_and_motion": "O 65%, Si 35%; stretches Si–O antisymmetrically"}, {"frequency_cm-1": 978, "symmetry": "A", "area_percent_of_strongest": 55, "kinetic_energy_and_motion": "O 81%, Si 19%; stretches Si–O symmetrically"}, {"frequency_cm-1": 1032, "symmetry": "B", "area_percent_of_strongest": 2, "kinetic_energy_and_motion": "O 87%; stretches Si–O antisymmetrically"}], "optical_modes_by_where_symmetry_allows_them": {"Raman and infrared": "14A + 16B"}, "mean_electronic_permittivity": 3.11}, "ground_state": {"method": "r²SCAN", "program": "dft", "energy_above_hull_meV_per_atom": 1, "magnetic_order": "none"}, "notes_on_the_results": {"notes": ["The line at 553 cm⁻¹ is 95% as strong as the strongest, so a small error could make them change places.", "In the vibration at 439 cm⁻¹, with the largest move of an atom taken as 0.1 Å, the first-order changes of length include 0.00 to +0.04 Å for Si–O (1.61 to 1.65 Å long, and changing most at 1.65), −0.03 to +0.03 Å for Hf–O (2.06 to 2.12 Å long, and changing most at 2.07) and −0.07 to +0.06 Å for Ca–O (2.27 to 2.64 Å long, and changing most at 2.64).", "For the three strongest lines, the sites with at least 15% of the kinetic energy are: O1 (29%), O3 (27%), O2 (21%) and O4 (15%) in the A line at 439 cm⁻¹; O4 (60%) and O2 (29%) in the A line at 553 cm⁻¹; O3 (39%), Si (36%) and O4 (20%) in the B line at 921 cm⁻¹. An element's sites are numbered in the structure's order.", "Polar modes are given at their transverse frequencies, with only the Raman area that is scattered within about 15 cm⁻¹ of those. Their longitudinal and oblique waves scatter at other frequencies, up to 1097 cm⁻¹, and are left out of the lines, the total and the shares."]}, "run_times": {"this_property": ["r²SCAN DFPT Γ-point phonons, permittivity and Born charges with their ground state (11 atoms, 75 k-points, further k-points of its own for the field's response): 17 s on 16 vCPUs (AMD EPYC).", "r²SCAN DFPT Raman tensors and χ⁽²⁾ with their ground state (11 atoms, 36 k-points, 80-point k-mesh for the density and further k-points of its own for the field's response): 27 s on 16 vCPUs (AMD EPYC).", "Together these used 12 vCPU-minutes."]}}